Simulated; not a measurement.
{"formula": "NbCo3", "space_group": "P6_3mc", "property": "a calculation that gave no result", "of": "relaxed structure and ground state", "method": {"name": "MS2", "program": "VASP 6.6.1", "in_general": "The crystal is relaxed with density functional theory in VASP, a plane-wave PAW code, using MS2, a meta-GGA functional, with spin. DFT starts from a learned potential's guess (PET-MAD or PET-OMat) where that lies near the starting structure, and from the starting structure too where the guess goes far. A few collinear magnetic orders are tried wherever a moment survives, and the relaxation keeps the starting symmetry unless such an order lowers it. All this is at 0 K, for perfectly ordered crystals, without zero-point energy, spin–orbit coupling, a Hubbard U or long-range dispersion forces. VASP gives the energies, forces and stresses, and our own optimiser moves the atoms and the cell, with the stress corrected for the finite cutoff. In our tests, runs on one structure settled in states up to 0.17 eV per atom apart, and volumes were up to 8% too small.", "caveats": ["The real crystal is a Laves phase of the MgNi₂ type, with Co on a quarter of the Nb sites. This is an ordered model of it."]}, "notes": ["Its times may leave out other runs that it had begun."], "structure": {"relaxed_in": null, "starting_structure": "a calculated one from the Materials Project", "before_relaxation": {"space_group": "P6_3mc", "cell": {"a": 4.72, "c": 15.472}, "sites": [["Nb", "2a", 0, 0, 0], ["Nb", "2a", 0, 0, 0.19], ["Nb", "2b", "1/3", "2/3", 0.2693], ["Co", "2b", "1/3", "2/3", 0.4484], ["Co", "2b", "1/3", "2/3", 0.7239], ["Co", "2b", "1/3", "2/3", 0.9725], ["Co", "6c", 0.1648, 0.8352, 0.8505], ["Co", "6c", 0.4997, 0.5003, 0.5988]]}}, "notes_on_the_results": {"notes": ["It was stopped before it finished."]}, "run_times": {"this_calculation": ["The learned potential PET-OMat, first guess at the structure, which DFT may not use (24 atoms): 7 s on 4 vCPUs (Intel Xeon).", "VASP, MS2 single point (24 atoms, 32 k-points, spin-polarised, light settings): 65 min on 4 vCPUs (AMD EPYC).", "The learned potential PET-OMat, finite-difference Hessian to precondition DFT's relaxation (24 atoms): 12 s on 4 vCPUs (AMD EPYC).", "VASP, MS2 relaxation, unfinished (24 atoms, 98 k-points, spin-polarised): 6.0 h on 16 vCPUs (Intel Xeon).", "Together these used 100 vCPU-hours."]}}